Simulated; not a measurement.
{"formula": "In7GaP8", "space_group": "F-43m", "property": "point defect", "of": {"defect": "Mg on Ga's site"}, "method": {"name": "r²SCAN+rVV10 supercell at one k-point, searched from several starting structures in PBEsol, corrected for its size, and set against HSE06's band edges", "program": "VASP 6.6.1, with our DFT code for the band edges and the permittivity, and pydefect 0.10.1 for the correction", "known_error": "Twenty-four acceptors' levels were 0.26 eV from measured ones on average, and mostly too deep; formation energies were 0.5 eV off for Schottky and Frenkel pairs, nearly all in halides, and a like calculation of neutral oxygen vacancies was 0.8 eV off."}, "notes": ["Charges from +1 to −1 were calculated, in a supercell of 64 atoms whose images lie 11.7 Å apart. There, at one mean-value k-point, away from Γ, VASP relaxed eight defect structures with PBEsol, and then, with r²SCAN+rVV10, the best at each charge that the defect held. A relaxation stops, often at its first step in the second functional, once it is predicted to gain under 4 meV more in the first or 8 meV in the second, and that gain is counted. One that runs out of steps may have up to 50 meV left. The size correction (after Kumagai and Oba) uses a static permittivity of 12.5.", "Only the nearest neighbours are listed, so longer bonds may be left out."], "caution": "Some of these results are doubtful; see the notes after them.", "structure": {"cell": {"a": 11.661}, "sites": [["In", "4a", 0, 0, 0], ["In", "24g", 0.0004, 0.25, 0.25], ["Ga", "4b", 0.5, 0.5, 0.5], ["P", "16e", 0.3804, 0.3804, 0.3804], ["P", "16e", 0.875, 0.875, 0.875]], "relaxed_in": "r²SCAN+rVV10", "starting_structure": "an ordered model of a disordered alloy, made by putting other elements into a structure from the Materials Project or the Crystallography Open Database and relaxing it with the learned potential PET-OMat"}, "values": {"host_band_gap_eV": 1.41, "stable_charges": [0, -1], "transition_levels": [{"charges": "0/-1", "above_valence_band_eV": 0.05, "below_conduction_band_eV": 1.36, "kind": "shallow acceptor"}], "formation_energy_with_fermi_level_at_valence_band_top_eV": {"0": 0.8, "-1": 0.85}, "formation_energy_with_fermi_level_in_mid_gap_eV": 0.15, "growth_for_these_energies": {"favours_the_defect": "most", "chemical_potentials_from_elements_at_0_K_eV": {"Mg": -1.23, "Ga": -0.84}, "in_equilibrium_with": ["the phases into which the crystal would decompose, in its place", "solid InP from the Materials Project", "solid Mg₃P₂ from the Materials Project", "solid MgP₄ from the Materials Project"]}}, "ground_state": {"method": "r²SCAN+rVV10", "program": "our DFT code", "energy_above_hull_meV_per_atom": 14, "magnetic_order": "none"}, "notes_on_the_results": {"notes": ["Aligned by the mean electrostatic potential, HSE06's valence-band top lies 0.23 eV below r²SCAN+rVV10's, and its conduction-band bottom 0.16 eV above r²SCAN+rVV10's, whose gap is 1.02 eV with the supercell's settings. Unless it is said below, a deep level stays put while those edges move, so its depth changes by that edge's shift.", "The level (0/−1) is shallow: no deeper state of its hole was found by a search that began in PBEsol, and a hydrogen-like model with a calculated band mass of 0.56 free-electron masses binds it by roughly 0.049 eV.", "At a charge of −1, it has 4 P at 2.52 Å, where Ga had 4 P at 2.41 Å.", "These energies put the crystal 14 meV per atom above its competing phases of other formulas, which is within the functional's error, so it is taken as level with them, which narrows the chemical potentials' range or fixes them.", "With the Fermi level at the valence-band top, the formation energy is 2.00 eV at a charge of +1. By these runs that charge is never stable, and in a larger cell the defect may not keep it.", "With the Fermi level less than 0.55 eV below the conduction-band bottom its energy is below zero, so it would form until it had pushed the Fermi level back.", "The remaining notes are on the crystal's structure and ground state.", "At its size, the gap in r²SCAN+rVV10 is typically 20 to 40% too narrow, by our tests, and can be under half the real one."]}, "run_times": {"this_property": ["Our DFT code, r²SCAN single point, 2 runs (16 atoms): 5 s (3×3×3 k-mesh) and 8 s (5×5×5 k-mesh) on 4 vCPUs (AMD EPYC).", "Our DFT code, r²SCAN single point with band energies, 3 runs (16 atoms): from 6 s (3×3×3 k-mesh, bands at 2 k-points) to 12 s (3×3×3 k-mesh, bands at 22 k-points) on 4 vCPUs (AMD EPYC), summing to 28 s.", "Our DFT code, HSE06 single point (16 atoms, 4×4×4 k-mesh): 46 s on 16 vCPUs (AMD EPYC).", "Our DFT code, r²SCAN DFPT Γ-point phonons, permittivity and Born charges with their ground state (16 atoms, 4×4×4 k-mesh, 6×6×6 k-mesh for the density and further k-points of its own for the field's response): 83 s on 16 vCPUs (AMD EPYC).", "pydefect, finite-size charge corrections, 7 runs: 2 s each on 4 vCPUs (AMD EPYC), summing to 14 s.", "Its runs, timed or not, include those on the perfect crystal, and any on an element, but not those behind its hull of competing phases."]}}